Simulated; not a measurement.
{"formula": "IrSbSe", "space_group": "P2_13", "property": "Pockels effect", "method": {"name": "r²SCAN perturbation theory for χ⁽²⁾, the Raman tensors, the Born charges and the vibrations at Γ, in a clamped cell at 0 K and at low optical frequency", "program": "The DFT code, with our own scripts for combining those by Veithen, Gonze and Ghosez's formula", "known_error": "In our tests on three crystals whose gaps in r²SCAN are under 1.5 eV, CdSe's r was 0.9 times the measured one, GaAs's 1.4 times, and CuCl's had the wrong sign."}, "notes": ["r is in Voigt's notation, with x, y and z along a, b and c. Symmetry gives the entries that aren't listed, and all change sign in the inverted crystal.", "Each largest value is over all polarisations of the light and directions of the field. The field's sense, which isn't given, is the one that makes r positive, and its parts' signs follow that.", "A field E changes the refractive index n by −n³rE/2.", "A direction in square brackets is a lattice vector's.", "The values leave out spin–orbit coupling.", "The remaining notes are on the crystal's structure and ground state.", "The gap in r²SCAN is typically 20 to 30% too narrow, by our tests."], "structure": {"cell": {"a": 6.229}, "sites": [["Ir", "4a", 0.254, 0.254, 0.254], ["Sb", "4a", 0.626, 0.626, 0.626], ["Se", "4a", 0.8703, 0.8703, 0.8703]], "relaxed_in": "r²SCAN", "starting_structure": "a calculated one from the Materials Project"}, "values": {"largest_r_pm_per_V": 0.12, "largest_n3r_pm_per_V": 7.38, "largest_n3r_over_the_permittivity_along_the_field_pm_per_V": 0.36, "of_the_largest_r": {"light_polarised": "along [111]", "field": "along [111]", "electrons_part_pm_per_V": 0.05, "ions_part_pm_per_V": 0.07, "clamped_permittivity_along_the_field": 20.4, "vibrations_that_give_most": [{"frequency_cm-1": 159, "part_pm_per_V": 0.12, "kinetic_energy": "62% on Sb and 29% on Ir"}, {"frequency_cm-1": 221, "part_pm_per_V": -0.1, "kinetic_energy": "35% on Ir, 35% on Se and 30% on Sb"}, {"frequency_cm-1": 151, "part_pm_per_V": 0.04, "kinetic_energy": "92% on Ir"}]}, "r_pm_per_V": {"r41": 0.1}, "electrons_parts_pm_per_V": {"r41": 0.04}, "ions_parts_pm_per_V": {"r41": 0.06}, "refractive_index": 3.987}, "ground_state": {"method": "r²SCAN", "program": "dft", "energy_above_hull_meV_per_atom": 0, "magnetic_order": "none"}, "notes_on_the_results": {"notes": ["The electrons' response keeps r²SCAN's own gap, which is about 1.7 eV on its k-mesh, though a mesh can miss the band edges. The cell is clamped, as above its acoustic resonances, so the part that a piezoelectric strain adds is left out.", "The product n³r is largest for about the same light and field as r.", "The ratio of n³r to the clamped permittivity along the field is largest for about the same light and field as r."]}, "run_times": {"this_property": ["r²SCAN DFPT Raman tensors and χ⁽²⁾ with their ground state (12 atoms, 4×4×4 k-mesh, 7×7×7 k-mesh for the density and further k-points of its own for the field's response): 2.4 min on 16 vCPUs (AMD EPYC).", "r²SCAN DFPT Γ-point phonons, permittivity and Born charges with their ground state (12 atoms, 54 k-points, further k-points of its own for the field's response): 41 s on 16 vCPUs (AMD EPYC).", "Together these used 49 vCPU-minutes."]}}